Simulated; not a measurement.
{"property": "XPS core-level shifts at a defect", "host": "diamond", "formula": "C", "space_group": "Fd-3m", "defect": "S on a site of C next to S on a site of C", "symbol": "S_C–S_C(0)", "charge": 0, "series": ["Core-level shifts of S in diamond", "Core-level shifts of the host's atoms around a guest on a site of C next to S on a site of C in diamond"], "method": "Every value is calculated by DFT, and not measured, in the plane-wave PAW program VASP 6.6.1. The cell has 216 sites, on a lattice from r²SCAN in our DFT code, with one mean-value k-point, a cutoff of 410 eV and the PAW files C and S_GW. The start is the lowest state of this charge in an earlier search of many sites, shapes and spins, in r²SCAN and HSE06. Its relaxation is in the meta-GGA r²SCAN, as a closed shell. That state's bonds, charges and core levels are used to choose at most three atoms, within 5.5 Å of the defect. On that structure, r²SCAN, the screened hybrid HSE06 and the GGA PBEsol give each one's binding energy as the difference of two total energies (ΔSCF), without and with a whole core hole. Its electron leaves the cell, the valence electrons relax, and the atoms and the other core electrons are held. The hole has no spin, and there is no spin–orbit coupling. Such an energy holds a constant of the PAW file, so only its shift is given, from a reference in the same supercell. Our own code aligns each cell with the perfect one by its far atoms' core levels, and takes out the potential of a charged defect's images, as Kumagai and Oba's point charges (Phys. Rev. B 89, 195205) in the crystal's calculated static permittivity. The warm-ups start from neutral atoms' density, which in a charged cell draws a harmless warning from VASP's mixer (BRMIX).", "definitions": "A positive shift is to a higher binding energy. It's that between two peaks of one sample, with one Fermi level, in the limit of few defects. A defect that moves the Fermi level also moves all the peaks together, which isn't counted. A charged defect's own potential is counted, with no screening by free carriers or by a nearby defect of the other sign. The initial-state part is from the Kohn–Sham core level in the ground state, and the screening part is the rest, which is negative where the electrons screen the hole better than at the reference. The final state is the one that an SCF with a closed shell reached, and there are no satellites, widths or intensities. Few atoms lie beside a dilute defect, so a shift doesn't show that its peak could be seen. A small v is a vacancy.", "lab_check": "This method missed its lab check, whose mark was a mean miss of 25%. On 36 shifts of a host's atom with one or two known bonds changed, r²SCAN's mean miss was 0.63 eV, or 56% of the measured shifts' mean size (59% in HSE06 and 52% in PBEsol). Of the 34 that were measured at 0.3 eV or more, it gave 33 the right sign and 1 almost no shift, but it gave the smaller shift of Si–H in silicon the wrong sign. All are lines of O, C, Si, Ge or As, so no metal's line was checked, and none was measured at a lone defect in a bulk crystal. They are of the same bond at a surface, at an interface or in a film, where its strain, screening and charge differ. Our shift was too large in 13 of the 14 where our defect was charged (mostly O–H), and too small in 15 of the 22 where it was neutral. On 6 shifts between two forms of a guest, mostly in heavily doped or implanted samples, r²SCAN's mean miss was 2.55 eV (89%), with every sign right. Most of that miss is from two shifts in SiO₂ between forms of opposite charge, which it made about 2.5 times too large.", "known_error": "In our tests in r²SCAN, a cell about twice as large moved 35 shifts at 16 charged defects by a mean 0.02 eV (1.5% of their mean size) and at most 0.08, and 12 shifts at 6 neutral ones by a mean 0.04 eV (6%) and at most 0.15, at a deep defect in silicon. A cutoff of 600 eV with harder PAW files for the light elements moved 20 shifts by a mean 0.01 eV (0.7%). Like atoms' core levels in the perfect cells differ by up to 0.04 eV, and mostly by under 0.01, so a shift of under 0.1 eV means little. Searching 61 defects again, with three times the random moves, found a lower state at 7 of their 183 stable charges (4%).", "notes": ["With one k-point, atoms that should be alike beside a deep defect in silicon can differ in their places and shifts, and the most shifted of them is the one given. This host has shown the same error.", "In our tests on a few gas molecules, the frozen core of this PAW file for S made S 2p shifts about 6% larger than all-electron ΔSCF's in PySCF."], "lines": [{"line": "S 2p", "atom": "S1", "which": "the defect's own S", "neighbours_in_r²SCAN": "1 S at 1.63 Å and 3 C at 1.72 Å", "against": "the line of S_C(+2) in the same crystal", "shift_eV": {"r²SCAN": -5.23, "HSE06": -5.44, "PBEsol": -5.1}, "agreement_between_methods": "The three methods agree on the sign. They span 0.34 eV, or 6% of their mean size.", "parts_in_r²SCAN_eV": {"initial_state": -5.07, "screening": -0.16}, "alignment_and_images_included_in_r²SCAN_eV": -1.18, "reference_sites_in_r²SCAN": [{"neighbours": "4 C at 1.70 Å"}]}, {"line": "C 1s", "atom": "C5", "which": "the C whose bonds the defect changes most, or one of several such, which is on or near a site of its own, 1.7 Å from the nearest part of the defect", "neighbours_in_r²SCAN": "3 C at 1.48 to 1.54 Å and 1 S at 1.72 Å", "against": "the line of C in the perfect crystal", "shift_eV": {"r²SCAN": -0.99, "HSE06": -1.07, "PBEsol": -0.94}, "agreement_between_methods": "The three methods agree on the sign. They span 0.13 eV, or 13% of their mean size.", "parts_in_r²SCAN_eV": {"initial_state": -0.49, "screening": -0.5}, "alignment_and_images_included_in_r²SCAN_eV": 0.2, "reference_sites_in_r²SCAN": [{"neighbours": "4 C at 1.54 Å"}]}, {"line": "C 1s", "atom": "C17", "which": "of the C at and around the defect, the one with the largest positive initial-state shift, which is on or near a site of its own, 2.5 Å from the nearest part of the defect", "neighbours_in_r²SCAN": "4 C at 1.54 to 1.59 Å", "against": "the line of C in the perfect crystal", "shift_eV": {"r²SCAN": 0.11, "HSE06": 0.12, "PBEsol": 0.11}, "agreement_between_methods": "The three methods agree on the sign. They span 0.01 eV, or 9% of their mean size.", "parts_in_r²SCAN_eV": {"initial_state": 0.24, "screening": -0.13}, "alignment_and_images_included_in_r²SCAN_eV": 0.2, "reference_sites_in_r²SCAN": [{"neighbours": "4 C at 1.54 Å"}]}], "structure_in_r²SCAN": {"shape": "One S lies on a 4-fold site of C, with 1 S at 1.63 Å and 3 C at 1.72 Å. One S lies on a 4-fold site of C, with 1 S at 1.63 Å and 3 C at 1.72 Å. Those two atoms are 1.63 Å apart.", "largest_force_eV_per_Å": 0.01, "triplet_above_the_closed_shell_at_this_structure_and_k_point_eV": 1.66, "nearest_and_most_shifted_atoms": {"columns": "atom, x, y and z (Å from the defect's middle), and initial-state shift (eV; C 1s and S 2p) from its own site in the perfect crystal, or for one of the defect's own atoms from its reference", "rows": ["S1 0.467 -0.467 0.477 -5.07", "S2 -0.466 0.467 -0.477 -5.07", "C3 0.474 1.489 -1.488 -0.49", "C4 -0.474 -1.489 1.489 -0.49", "C5 -1.489 -0.474 -1.488 -0.49", "C6 1.489 0.474 1.489 -0.49", "C7 1.481 -1.481 -0.473 -0.45", "C8 -1.481 1.481 0.473 -0.45", "C9 1.330 0.461 -2.249 +0.23", "C10 0.461 1.330 2.249 +0.23", "C11 -0.461 -1.330 -2.248 +0.23", "C12 -1.330 -0.461 2.249 +0.23", "C13 1.330 2.249 -0.461 +0.23", "C14 -1.330 -2.249 0.461 +0.23", "C15 2.248 1.330 0.461 +0.23", "C16 -2.248 -1.330 -0.461 +0.23", "C17 2.246 -0.458 -1.329 +0.24", "C18 -2.246 0.458 1.330 +0.24"]}, "references": {"S_C(+2)": "One S lies on a 4-fold site of C, with 4 C at 1.70 Å."}, "primitive_cell_Å": ["0.0000 1.7799 -1.7799", "-1.7799 -1.7799 0.0000", "0.0000 1.7799 1.7799"], "supercell_matrix": [[-3, 0, 3], [-3, 0, -3], [-3, -6, -3]], "nearest_image_Å": 10.7}, "run_times": ["r²SCAN relaxation in VASP, with core levels and a triplet's single point, 2 runs (216 atoms): 302 to 304 s each on 16 vCPUs (Intel Xeon).", "r²SCAN relaxation of the perfect cell in VASP, with core levels and Bader charges (216 atoms): 156 s on 16 vCPUs (AMD EPYC).", "r²SCAN single point in VASP, and its Bader charges in critic2 (216 atoms): 141 s on 16 vCPUs (AMD EPYC).", "r²SCAN single points without a core hole and with each, in VASP, from a semilocal warm-up, 3 runs (216 atoms): 184 to 448 s each on 16 vCPUs (AMD EPYC).", "HSE06 single point without a core hole, in VASP, from a semilocal warm-up, 3 runs (216 atoms): 369 to 385 s each on 16 vCPUs (AMD EPYC, Intel Xeon).", "HSE06 single point with a core hole, in VASP, from a semilocal warm-up, 5 runs (216 atoms): 237 to 381 s each on 16 vCPUs (AMD EPYC, Intel Xeon).", "PBEsol single points without a core hole and with each, in VASP, from a semilocal warm-up, 3 runs (216 atoms): 126 to 260 s each on 16 vCPUs (AMD EPYC, Intel Xeon).", "PBEsol single point without a core hole, in VASP, from a semilocal warm-up (216 atoms): 80 s on 16 vCPUs (AMD EPYC)."]}